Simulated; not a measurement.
{"material": "amorphous SiO₂/largely crystalline HfO₂ with an oxide layer of 50% Cs and 50% Hg", "family": "dipole layers between amorphous silica and largely crystalline hafnia", "design": {"dopant": "Hg", "codopant": "Cs", "share": 50}, "added_cations_1e14_per_cm2": {"Cs": 3.63, "Hg": 3.63}, "method": "Learned potentials made this structure. NEP89 quenched the two films, and PET-MAD relaxed them, and then, with every mass set to 25 u, melted the middle of the stack at 5000 K, held it at 3200 K for 4.5 ps, cooled it to 1400 K in 9 ps and then to 100 K, and relaxed it. r²SCAN at 500 eV (PAW, Γ point, dipole correction) then relaxed it for up to 12 steps, towards 0.12 eV/Å. Atoms tagged 0 stayed where the potentials put them, and those tagged 2 moved as one body. The undoped stacks' and crystalline oxides' values were calculated beforehand in the DFT code, with the same PAW files. A threshold shift is the vacuum step of a blank, which is the same stack with a layer of HfO₂, less this stack's.", "check_against_measurements": "This method missed its check: for six elements, differences between mean shifts were 0.32 V off, where 0.25 was allowed and predicting no change gives 0.44. That supports a large change's direction, and not its size. The other quantities are unchecked. No measured shift was compared for Cs. No measured shift was compared for Hg.", "limits": "There is no silicon channel, gate metal or fixed charge, and the layer was put at the interface by hand. The potentials have no explicit long-range electrostatics. PET-MAD's energies favour large dipoles more than r²SCAN's do, so it probably exaggerates differences between layers. The slab's free faces can set its gap. The melt's height is fixed by an assumed volume for each oxide, which the added thickness mostly repeats.", "note": "This is one small glass. Its step scatters from glass to glass by 0.6 to 1.2 V, depending on the layer, so only the mean of many is a prediction. A state's shares are as the DFT code divides it among the atoms, and another division would give other shares.", "zero_of_the_shifts": "The blank only adds HfO₂ to HfO₂, which should shift nothing, yet its vacuum step lies 0.26 ± 0.05 V from that of the stack with no layer, for an unknown cause. So the zero of these shifts is unsure by about that much, and those from the blank were mostly more negative than the measured ones.", "threshold_shift_of_all_cells_V": {"mean": -1.656, "standard_error": 0.107, "cells": 99, "mean_from_the_stack_with_no_layer": -1.392}, "left_out_of_the_mean_because": "the gap was under 0.2 eV", "r2SCAN": {"vacuum_step_hafnia_less_silica_eV": -1.807, "slab_gap_eV": 0.06, "highest_filled_state_shares": {"O": 0.94, "Si": 0.03, "Hf": 0.0, "Hg": 0.02, "Cs": 0.01}, "lowest_empty_state_shares": {"O": 0.51, "Si": 0.01, "Hf": 0.03, "Hg": 0.44, "Cs": 0.02}, "threshold_shift_V": -0.018, "largest_force_left_eV_per_angstrom": 0.479, "dopants": {"Cs": {"effective_coordination_number": 6.14, "oxygen_bond_angstrom": 3.176, "share_of_its_oxygens_on_Si": 0.79, "share_of_its_oxygens_on_Hf": 0.21}, "Hg": {"effective_coordination_number": 2.02, "oxygen_bond_angstrom": 2.018, "share_of_its_oxygens_on_Si": 0.5, "share_of_its_oxygens_on_Hf": 0.5}}, "Si_O_Si_bridges": 46, "oxygens_on_one_Si": 5, "O_O_bonds": 0}, "structure_from_the_learned_potentials": {"cell_angstrom": [10.5, 10.5, 30.0], "elements": "O Si O O O O O O Si Si O O O Si O O O Si O O Si O O O Si Si O Si Si Si Si O O O O O O Si Si O Si O Si O O O O O Si Si O O O Si O O O Si O O Si O Si O O Si Si O O O O O Hf O O O Hf O O O O O O O O O Hf O Hf O O O O O O O Hf O O O O O Hf O Hf O O O Hf O Hf Hf Hf O O O Hf O Hf Hf O O O Hf Hf O Hf O Hf O O Hf O O O Hf O Hf Hf Hf O Hf O O O Hg Cs O O Hg O Cs O Cs Hg O Hg Cs", "tags": "11000011000111110101000110110001100010001001010111000100100101010110100021211122221122221212212211122111121222221212111121122122212211111212211111111111111111", "positions_angstrom": [[9.785, 3.92, 12.355], [1.112, 1.281, 9.66], [7.84, 9.416, 5.808], [8.157, 5.403, 7.597], [1.144, 0.239, 6.054], [3.814, 4.537, 5.795], [6.277, 8.738, 10.473], [6.971, 0.835, 9.752], [5.002, 1.686, 6.33], [2.759, 5.348, 6.757], [5.724, 2.92, 5.584], [2.584, 1.85, 10.363], [4.558, 0.118, 10.159], [4.069, 1.576, 10.753], [7.306, 4.844, 11.852], [5.824, 6.902, 12.339], [7.448, 3.324, 9.105], [8.937, 5.098, 11.592], [1.737, 1.59, 8.176], [4.13, 1.899, 12.368], [8.158, 5.497, 5.969], [0.932, 2.723, 5.856], [3.029, 6.828, 6.176], [9.187, 5.022, 9.992], [9.433, 8.188, 11.843], [9.995, 9.21, 8.86], [9.723, 8.398, 10.273], [0.48, 2.807, 12.028], [6.322, 9.556, 6.374], [4.019, 7.942, 6.792], [8.679, 4.283, 8.647], [5.328, 5.639, 10.127], [9.501, 6.548, 12.124], [1.177, 5.092, 6.656], [6.14, 9.698, 7.991], [0.122, 8.522, 5.811], [0.159, 1.446, 12.918], [4.744, 5.787, 8.654], [5.435, 4.437, 6.038], [9.903, 0.354, 8.909], [5.759, 5.422, 11.686], [5.652, 0.36, 5.713], [0.051, 3.935, 6.434], [4.56, 4.541, 12.377], [9.838, 3.474, 7.829], [5.195, 2.675, 10.259], [8.956, 8.503, 7.847], [1.105, 10.373, 10.424], [0.286, 10.451, 13.637], [6.311, 2.223, 9.176], [4.578, 7.365, 8.228], [5.369, 8.294, 5.96], [9.338, 4.465, 5.48], [6.348, 8.466, 12.119], [8.583, 6.984, 5.569], [2.973, 9.179, 6.701], [0.24, 2.468, 10.466], [1.333, 9.26, 6.658], [5.412, 1.902, 7.875], [1.931, 3.48, 12.481], [9.041, 8.372, 6.225], [5.534, 9.418, 13.042], [1.845, 1.586, 6.557], [7.969, 8.611, 12.37], [5.596, 4.886, 7.601], [3.531, 3.331, 12.918], [5.993, 10.031, 9.566], [3.397, 1.702, 6.147], [1.77, 10.276, 14.289], [3.217, 5.222, 8.34], [0.969, 8.95, 8.215], [6.674, 5.241, 5.34], [6.501, 7.734, 24.234], [1.357, 9.492, 20.876], [10.457, 5.996, 24.607], [1.356, 6.02, 20.671], [8.065, 9.486, 19.442], [9.352, 2.471, 20.92], [2.399, 9.492, 24.654], [5.204, 9.484, 24.604], [2.718, 4.237, 22.83], [10.498, 4.248, 22.644], [4.093, 9.476, 21.042], [6.918, 0.643, 18.956], [2.4, 5.986, 24.648], [7.974, 0.738, 22.843], [6.5, 0.735, 24.23], [7.646, 9.488, 24.66], [0.294, 4.236, 20.473], [0.004, 0.739, 22.647], [4.09, 6.014, 20.911], [10.45, 2.499, 24.598], [2.723, 0.737, 22.839], [6.918, 7.74, 18.933], [5.254, 7.729, 22.645], [7.976, 7.742, 22.849], [2.824, 9.503, 19.468], [1.653, 0.639, 18.947], [1.672, 4.251, 18.938], [5.247, 4.234, 22.638], [2.394, 2.491, 24.649], [4.145, 0.643, 19.021], [5.506, 0.754, 20.488], [9.327, 9.47, 21.013], [2.832, 2.474, 19.165], [0.006, 7.753, 22.654], [2.878, 2.422, 17.094], [7.97, 4.243, 22.837], [3.838, 5.986, 23.121], [7.641, 2.488, 24.649], [9.088, 5.992, 23.133], [1.25, 4.24, 24.227], [2.847, 5.988, 19.154], [5.253, 0.73, 22.643], [1.65, 7.851, 18.933], [5.203, 5.98, 24.599], [5.475, 7.733, 20.497], [9.388, 0.634, 18.988], [0.265, 7.744, 20.494], [8.075, 5.995, 19.447], [5.199, 2.487, 24.596], [6.608, 9.466, 20.835], [9.388, 7.74, 18.982], [1.256, 7.742, 24.237], [1.25, 0.741, 24.232], [9.645, 10.353, 14.798], [3.839, 9.487, 23.126], [7.646, 5.985, 24.658], [9.083, 2.492, 23.124], [4.148, 4.224, 18.978], [10.456, 9.5, 24.618], [3.834, 2.488, 23.119], [4.095, 2.47, 20.936], [8.116, 2.603, 17.145], [6.618, 6.009, 20.834], [8.097, 2.538, 19.179], [9.389, 4.357, 19.059], [6.496, 4.236, 24.226], [0.243, 0.751, 20.476], [9.092, 9.492, 23.138], [2.724, 7.74, 22.842], [5.475, 4.234, 20.467], [1.369, 2.467, 20.668], [9.337, 6.049, 21.027], [2.938, 6.201, 17.093], [5.618, 1.599, 16.443], [7.199, 1.409, 12.889], [3.642, 3.257, 14.51], [6.917, 4.342, 18.966], [2.38, 1.13, 15.686], [10.5, 9.069, 12.74], [0.392, 7.555, 16.277], [4.151, 7.872, 18.994], [5.062, 8.279, 15.986], [8.987, 1.252, 16.068], [6.607, 2.495, 20.643], [3.276, 4.602, 15.991], [2.8, 8.298, 11.186]]}, "structure_after_r2SCAN": {"cell_angstrom": [10.5, 10.5, 30.0], "elements": "O Si O O O O O O Si Si O O O Si O O O Si O O Si O O O Si Si O Si Si Si Si O O O O O O Si Si O Si O Si O O O O O Si Si O O O Si O O O Si O O Si O Si O O Si Si O O O O O Hf O O O Hf O O O O O O O O O Hf O Hf O O O O O O O Hf O O O O O Hf O Hf O O O Hf O Hf Hf Hf O O O Hf O Hf Hf O O O Hf Hf O Hf O Hf O O Hf O O O Hf O Hf Hf Hf O Hf O O O Hg Cs O O Hg O Cs O Cs Hg O Hg Cs", "tags": "11000011000111110101000110110001100010001001010111000100100101010110100021211122221122221212212211122111121222221212111121122122212211111212211111111111111111", "positions_angstrom": [[9.757, 3.923, 12.332], [0.998, 1.166, 9.628], [7.84, 9.416, 5.808], [8.157, 5.403, 7.597], [1.144, 0.239, 6.054], [3.814, 4.537, 5.795], [6.159, 8.788, 10.482], [6.921, 0.841, 9.763], [5.002, 1.686, 6.33], [2.759, 5.348, 6.757], [5.724, 2.92, 5.584], [2.509, 2.063, 10.314], [4.463, 0.173, 10.058], [3.96, 1.636, 10.64], [7.281, 4.895, 11.871], [5.758, 6.95, 12.351], [7.448, 3.324, 9.105], [8.915, 5.108, 11.582], [1.737, 1.59, 8.176], [4.088, 1.904, 12.291], [8.158, 5.497, 5.969], [0.932, 2.723, 5.856], [3.029, 6.828, 6.176], [9.165, 5.044, 9.991], [9.386, 8.172, 11.803], [9.995, 9.21, 8.86], [9.727, 8.373, 10.257], [0.456, 2.811, 11.95], [6.322, 9.556, 6.374], [4.019, 7.942, 6.792], [8.679, 4.283, 8.647], [5.364, 5.678, 10.11], [9.48, 6.549, 12.136], [1.177, 5.092, 6.656], [6.14, 9.698, 7.991], [0.122, 8.522, 5.811], [0.151, 1.5, 12.935], [4.744, 5.787, 8.654], [5.435, 4.437, 6.038], [9.903, 0.354, 8.909], [5.739, 5.475, 11.669], [5.652, 0.36, 5.713], [0.051, 3.935, 6.434], [4.516, 4.592, 12.309], [9.838, 3.474, 7.829], [5.17, 2.706, 10.23], [8.956, 8.503, 7.847], [1.271, 10.398, 10.547], [0.206, 10.477, 13.536], [6.293, 2.24, 9.169], [4.578, 7.365, 8.228], [5.369, 8.294, 5.96], [9.338, 4.465, 5.48], [6.294, 8.513, 12.105], [8.583, 6.984, 5.569], [2.973, 9.179, 6.701], [0.121, 2.393, 10.44], [1.333, 9.26, 6.658], [5.412, 1.902, 7.875], [1.879, 3.529, 12.454], [9.041, 8.372, 6.225], [5.576, 9.496, 13.082], [1.845, 1.586, 6.557], [7.92, 8.591, 12.31], [5.596, 4.886, 7.601], [3.497, 3.346, 12.761], [5.908, 10.068, 9.539], [3.397, 1.702, 6.147], [1.662, 10.186, 14.233], [3.217, 5.222, 8.34], [0.969, 8.95, 8.215], [6.674, 5.241, 5.34], [6.095, 7.818, 23.749], [0.954, 9.597, 20.368], [10.051, 6.08, 24.122], [0.945, 6.092, 20.154], [7.649, 9.551, 18.947], [8.938, 2.549, 20.436], [1.993, 9.576, 24.17], [4.798, 9.567, 24.119], [2.312, 4.321, 22.346], [10.092, 4.332, 22.159], [3.702, 9.542, 20.545], [6.489, 0.726, 18.478], [1.994, 6.07, 24.163], [7.568, 0.822, 22.358], [6.094, 0.819, 23.746], [7.24, 9.572, 24.175], [-0.125, 4.311, 19.989], [-0.402, 0.823, 22.162], [3.694, 6.089, 20.419], [10.044, 2.583, 24.113], [2.317, 0.821, 22.354], [6.489, 7.818, 18.443], [4.848, 7.813, 22.16], [7.57, 7.826, 22.364], [2.413, 9.581, 18.981], [1.262, 0.782, 18.44], [1.268, 4.263, 18.459], [4.841, 4.318, 22.153], [1.988, 2.575, 24.164], [3.76, 0.692, 18.581], [5.108, 0.794, 20.041], [8.935, 9.578, 20.484], [2.444, 2.567, 18.826], [-0.4, 7.837, 22.17], [3.083, 2.427, 16.744], [7.564, 4.327, 22.352], [3.432, 6.07, 22.636], [7.235, 2.572, 24.164], [8.682, 6.076, 22.648], [0.844, 4.324, 23.742], [2.417, 6.092, 18.683], [4.847, 0.814, 22.158], [1.218, 7.942, 18.448], [4.797, 6.063, 24.114], [5.056, 7.809, 20.02], [8.963, 0.778, 18.456], [-0.148, 7.831, 20.01], [7.665, 6.082, 18.957], [4.793, 2.571, 24.111], [6.224, 9.531, 20.348], [8.958, 7.815, 18.504], [0.85, 7.826, 23.752], [0.844, 0.825, 23.747], [9.554, 10.424, 14.72], [3.433, 9.571, 22.641], [7.24, 6.069, 24.173], [8.677, 2.576, 22.639], [3.759, 4.321, 18.503], [10.05, 9.584, 24.133], [3.428, 2.572, 22.634], [3.698, 2.565, 20.458], [7.266, 2.588, 16.621], [6.228, 6.094, 20.345], [7.664, 2.612, 18.797], [8.954, 4.374, 18.544], [6.09, 4.32, 23.741], [-0.168, 0.838, 19.985], [8.686, 9.576, 22.653], [2.318, 7.824, 22.357], [5.067, 4.353, 20.019], [0.957, 2.542, 20.261], [8.944, 6.108, 20.508], [2.4, 6.273, 16.618], [5.187, 2.425, 16.605], [7.208, 1.566, 12.634], [3.678, 3.293, 14.372], [6.479, 4.406, 18.473], [2.358, 1.101, 15.44], [10.407, 9.073, 12.727], [-0.146, 7.46, 15.761], [3.716, 7.923, 18.523], [4.623, 8.219, 15.527], [8.54, 1.264, 15.777], [6.205, 2.579, 20.197], [2.983, 4.76, 15.536], [2.659, 8.215, 10.829]]}, "run_times": ["melt and quench of 2 cells with the learned potential PET-MAD, 64 runs (158 atoms): 2,548 to 8,130 s each on 4 vCPUs (AMD EPYC, Intel Xeon).", "r²SCAN relaxation, 119 runs (158 atoms): 164 to 1,508 s each on 16 vCPUs (AMD EPYC, Intel Xeon).", "HSE06 single point, 3 runs (158 atoms): 474 to 675 s each on 16 vCPUs (AMD EPYC)."]}